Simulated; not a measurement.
{"formula": "C12H8Cl2FeO4S8", "space_group": "P-1", "property": "magnetic ground state among collinear orders", "method": {"name": "r²SCAN+rVV10", "program": "dft", "known_error": "On insulators without a U in our tests, it told rightly whether a magnet has a net moment or is an antiferromagnet in 124 of 135, missed measured ordered moments by 0.4 μB on average, and gave an order to 9 of 22 that really have none. Its competing phases and elements may have used any of our builds. Put on one zero, their energies agreed within 0.13 meV per atom in nine of ten, but about one magnetic run in fifty ended in another state."}, "notes": ["The moments are spins alone, and a site's is that within a sphere whose radius is about 0.4 of its atom's shortest bond.", "A label such as O1 counts that element's sites, in the structure's order.", "Without a U, the gap in r²SCAN+rVV10 of a compound with moments on an open d shell can be several times too narrow."], "caution": "Some of these results are doubtful; see the notes after them.", "values": {"magnetic_order": "antiferromagnetic", "kind_of_order_is_decided_in_this_method": true, "net_moment_μB_per_formula_unit": 0.0, "site_moments_μB": {"Fe": [3.87, -3.87], "O1": [0.06, -0.06], "O2": [0.04, -0.04], "O3": [0.04, -0.04], "O4": [0.06, -0.06], "Cl1": [0.15, -0.15], "Cl2": [0.15, -0.15]}, "list_of_orders": [{"order": "spins opposed in all of the Fe–Fe pairs at 5.50 Å, all at 8.56 Å and none at 9.42 Å", "energy_meV_per_magnetic_atom": -25}, {"order": "the ground state's order (spins opposed in all of the Fe–Fe pairs at 5.50 Å, all at 8.56 Å and all at 9.42 Å)", "energy_meV_per_magnetic_atom": -25}, {"order": "spins opposed in all of the Fe–Fe pairs at 5.50 Å, none at 8.56 Å and all at 9.42 Å", "energy_meV_per_magnetic_atom": -25}, {"order": "spins opposed in all of the Fe–Fe pairs at 5.50 Å, none at 8.56 Å and none at 9.42 Å", "energy_meV_per_magnetic_atom": -25}, {"order": "parallel spins", "energy_meV_per_magnetic_atom": 0}]}, "structure": {"cell": {"a": 8.871, "b": 11.316, "c": 11.31, "alpha": 111.87, "beta": 103.59, "gamma": 100.62}, "sites": [["Fe", "2i", 0.1761, 0.376, 0.3509], ["H", "2i", 0.0376, 0.6144, 0.1276], ["H", "2i", 0.1248, 0.6839, 0.306], ["H", "2i", 0.1327, 0.4923, 0.771], ["H", "2i", 0.1541, 0.3363, 0.6727], ["H", "2i", 0.1666, 0.0877, 0.4871], ["H", "2i", 0.2261, 0.1641, 0.6661], ["H", "2i", 0.426, 0.2624, 0.5784], ["H", "2i", 0.4619, 0.1064, 0.5068], ["C", "2i", 0.0221, 0.6722, 0.223], ["C", "2i", 0.0456, 0.568, 0.5068], ["C", "2i", 0.1347, 0.3943, 0.7661], ["C", "2i", 0.1421, 0.181, 0.8718], ["C", "2i", 0.2563, 0.1032, 0.5803], ["C", "2i", 0.2779, 0.2903, 0.9328], ["C", "2i", 0.3466, 0.129, 0.0319], ["C", "2i", 0.3967, 0.9695, 0.7079], ["C", "2i", 0.4213, 0.0709, 0.1071], ["C", "2i", 0.4245, 0.1695, 0.5871], ["C", "2i", 0.4687, 0.9206, 0.225], ["C", "2i", 0.4873, 0.4912, 0.5615], ["O", "2i", 0.0072, 0.6667, 0.5749], ["O", "2i", 0.1494, 0.569, 0.449], ["O", "2i", 0.3447, 0.4408, 0.5517], ["O", "2i", 0.3867, 0.4719, 0.3387], ["S", "2i", 0.0414, 0.8416, 0.244], ["S", "2i", 0.1514, 0.052, 0.9186], ["S", "2i", 0.2273, 0.9381, 0.5732], ["S", "2i", 0.3088, 0.4358, 0.911], ["S", "2i", 0.3221, 0.9168, 0.0905], ["S", "2i", 0.3913, 0.8475, 0.7672], ["S", "2i", 0.4241, 0.7778, 0.2502], ["S", "2i", 0.439, 0.2855, 0.0508], ["Cl", "2i", 0.0251, 0.3427, 0.1442], ["Cl", "2i", 0.2093, 0.1716, 0.3011]], "relaxed_in": "r²SCAN+rVV10", "starting_structure": "a measured one from the Crystallography Open Database"}, "ground_state": {"method": "r²SCAN+rVV10", "program": "dft", "energy_above_hull_meV_per_atom": 231}, "notes_on_the_results": {"notes": ["By their coarse meshes of k-points, the list's energies can be several meV off.", "Spins are opposed in all of the Fe–Fe pairs at 5.49 Å. The spins form alternating (1 −1 0) layers, 3.0 to 4.5 Å apart.", "This is the lowest state found from 17 collinear starts. The list's distances and energies, per Fe, are from rougher runs with fewer k-points, on the structure relaxed from parallel spins. With the two compared states relaxed and with the full k-points, this state lies 25 meV per Fe below parallel spins. The list leaves out further states, from −12.7 up."]}}